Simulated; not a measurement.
{"formula": "HfCrZn11", "space_group": "C2/m", "property": "Bader charges", "method": {"name": "r²SCAN, with Bader's analysis of the density", "program": "our DFT code", "known_error": "In our tests on over 100 crystals, our DFT code's and VASP's mean charges of an element differed by 0.01 e in the median, and by about 0.3 e at most, in perchlorates, where our DFT code's match a calculation with all the electrons."}, "notes": ["Sites are numbered by element in the order of the structure's list, and are given only where an element's atoms differ by 0.05 e or more.", "A Bader charge is not an oxidation state: in a salt it's usually smaller, and in an alloy it also counts how the atoms share the space.", "Our own script averages the atoms' charges, and gives any maximum of the density on a bond between two like atoms of a non-metal or metalloid to those atoms.", "Electrons between the atoms, as in an electride, count as an atom's unless the density has a maximum there.", "The values leave out spin–orbit coupling.", "The remaining notes are on the crystal's structure and ground state.", "r²SCAN puts the magnetic metals Cr, Fe and Co too low in energy beside many of their compounds, so one that has been made can seem unstable, most of all where that element is among its competing phases.", "r²SCAN can give a metal moments that are too large, or that the real one lacks, and can choose the wrong order."], "values": {"mean_charges_e": {"Hf": 1.46, "Cr": 0.43, "Zn": -0.17}, "charges_of_unlike_sites_e": {"Zn1": -0.21, "Zn2": -0.15, "Zn3": -0.22, "Zn4": -0.13}, "mean_basin_volumes_Å3": {"Hf": 16.9, "Cr": 12.4, "Zn": 14.7}}, "structure": {"cell": {"a": 5.138, "b": 12.171, "c": 6.596, "beta": 111.95}, "sites": [["Hf", "2a", 0, 0, 0], ["Cr", "2c", 0, 0, 0.5], ["Zn", "2d", 0, 0.5, 0.5], ["Zn", "4e", 0.25, 0.25, 0], ["Zn", "8j", 0.105, 0.3937, 0.2111], ["Zn", "8j", 0.1666, 0.1748, 0.3488]], "relaxed_in": "r²SCAN", "starting_structure": "a calculated one from the Alexandria database"}, "ground_state": {"method": "r²SCAN", "program": "our DFT code", "energy_above_hull_meV_per_atom": 62, "magnetic_order": "antiferromagnetic"}, "run_times": {"this_property": ["Our DFT code, r²SCAN single point with Bader charges (26 atoms, 280 k-points, spin-polarised): 5.3 min on 16 vCPUs (Intel Xeon)."]}}